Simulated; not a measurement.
{"formula": "Mn5Ru", "space_group": "Cmmm", "property": "magnetic ground state among collinear orders", "method": {"name": "r²SCAN", "program": "dft", "known_error": "On metals of V to Ni other than oxides and halides in our tests, it told rightly whether a magnet has a net moment or is an antiferromagnet in 82 of 96, made strong magnets' net moments 14% too large on average, and gave moments to 13 of 22 that have no magnetic order. Its competing phases and elements may have used any of our builds. Put on one zero, their energies agreed within 0.13 meV per atom in nine of ten, but about one magnetic run in fifty ended in another state."}, "notes": ["The moments are spins alone, and a site's is that within a sphere whose radius is about 0.4 of its atom's shortest bond.", "A label such as Mn1 counts that element's sites, in the structure's order.", "Plain r²SCAN's moments in the antiferromagnetic metals that we tested were about right where the measured ones are large, but 1 to 2 μB too high where those are about 2 μB or less. Plain r²SCAN also gives moments, small or large, to many metals that have no magnetic order.", "r²SCAN's large moments on Mn made several metals' volumes over 5% too large in our tests."], "caution": "Some of these results are doubtful; see the notes after them.", "structure": {"cell": {"a": 4.106, "b": 10.138, "c": 4.086}, "sites": [["Mn", "2a", 0, 0, 0], ["Mn", "4i", 0, 0.3333, 0], ["Mn", "4j", 0, 0.1671, 0.5], ["Ru", "2c", 0.5, 0, 0.5]], "relaxed_in": "r²SCAN", "starting_structure": "a calculated one from the Alexandria database"}, "values": {"magnetic_order": "antiferromagnetic", "kind_of_order_is_decided_in_this_method": true, "net_moment_μB_per_formula_unit": 0.0, "site_moments_μB": {"Mn1": [3.73, -3.73], "Mn2": [3.73, -3.73], "Mn3": [3.7, -3.7], "Ru": [0.41, -0.41]}, "list_of_orders": [{"order": "the ground state's order (spins opposed in all of the Mn2–Mn3 pairs at 2.65 Å, all of the Mn3–Mn3 pairs at 2.65 Å and all of the Mn1–Mn3 pairs at 2.65 Å)", "energy_meV_per_magnetic_atom": -380}, {"order": "spins opposed in all of the Mn2–Mn3 pairs at 2.65 Å, all of the Mn3–Mn3 pairs at 2.65 Å and half of the Mn1–Mn3 pairs at 2.65 Å", "energy_meV_per_magnetic_atom": -320}, {"order": "spins opposed in none of the Mn2–Mn3 pairs at 2.65 Å, all of the Mn3–Mn3 pairs at 2.65 Å and all of the Mn1–Mn3 pairs at 2.65 Å", "energy_meV_per_magnetic_atom": -319}, {"order": "parallel spins", "energy_meV_per_magnetic_atom": 0}]}, "ground_state": {"method": "r²SCAN", "program": "dft", "energy_above_hull_meV_per_atom": 9}, "notes_on_the_results": {"notes": ["By their coarse meshes of k-points, the list's energies can be several meV off.", "The crystal's relaxation moved far from the starting structure.", "Spins are opposed in all of the Mn2–Mn3 pairs at 2.65 Å and in all of the Mn3–Mn3 pairs at 2.65 Å. The spins form alternating (010) layers, 1.7 Å apart.", "This is the lowest state found from 46 collinear starts. The list's distances and energies, per Mn, are from rougher runs with fewer k-points, on one structure close to the final one. With the two compared states relaxed and with the full k-points, this state lies 325 meV per Mn below parallel spins. The list leaves out further states, from −314 up."]}}